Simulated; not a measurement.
{"formula": "ScHfZr4Ge4", "space_group": "P4/m", "property": "orbital make-up of the electronic states", "method": {"name": "r²SCAN, with Löwdin's projections of the states", "program": "our DFT code", "known_error": "In our tests on 61 crystals, our DFT code and VASP agreed within 0.05 eV on a centre and 1 point on a share nine times in ten, but another choice of orbitals often changes a share by 10 to 60% of itself, and typically moves a centre by 0.1 eV, or by 0.3 for an early metal's d and 0.7 for a metal's p."}, "notes": ["Our DFT code projects the states on free atoms' orbitals, made orthogonal by Löwdin's method, and our own script averages over energy, so counts and shares are approximate.", "A shell's centre is the mean energy of the middle 80% of its filled states, over all its element's atoms, and its marks are the means around their 10% and 90% points. Its count includes its share of the bonds, so a formally empty shell has one too.", "Energies are from the Fermi level, and states are counted down to −17 eV. A shell may have gaps between its marks, so its centre is a mean and needn't be a level. Weight in a distant band can pull a mark far out, and the centre too.", "Densities of states are of both spins, and are converged to about 5%, except beside narrow peaks and in dips. Those at the Fermi level are averaged over about 0.1 eV, so beside a steep edge they take in its tail.", "The rest of the states lies in shells that aren't named, such as most elements' outer s, or in no orbital, as between the atoms. Most metals' empty p shells aren't projected on, so their neighbours' counts and shares take in part of that weight.", "The d shell of Sc is wide enough to take in part of the neighbours' states, so its weight in the filled states and at the Fermi level can be too high.", "These states are calculated without spin–orbit coupling, which would split Hf 5d."], "caution": "The crystal's structure or ground state is in some doubt; see the notes after the results.", "values": {"filled_shells": {"Sc 3d": {"electrons_per_atom": 1.8, "centre_eV": -1.38, "lower_mark_eV": -4.9, "upper_mark_eV": -0.1}, "Hf 5d": {"electrons_per_atom": 3.0, "centre_eV": -1.59, "lower_mark_eV": -5.3, "upper_mark_eV": -0.2}, "Zr 4d": {"electrons_per_atom": 3.1, "centre_eV": -1.9, "lower_mark_eV": -5.8, "upper_mark_eV": -0.3}, "Ge 4s": {"electrons_per_atom": 1.3, "centre_eV": -9.02, "lower_mark_eV": -10.4, "upper_mark_eV": -6.3}, "Ge 4p": {"electrons_per_atom": 3.0, "centre_eV": -2.96, "lower_mark_eV": -5.3, "upper_mark_eV": -1.2}}, "states_at_the_fermi_level_per_eV_per_atom": 0.64, "mean_states_per_eV_per_atom_in_ranges_from_the_fermi_level": {"−1.5 to 0 eV": 0.74, "−0.3 to 0 eV": 0.74, "0 to 0.3 eV": 0.66, "0 to 1.5 eV": 0.44}, "shares_at_the_fermi_level_percent": {"Zr 4d": 52, "Sc 3d": 17, "Hf 5d": 15, "Ge 4p": 6, "the rest": 9}, "states_at_the_fermi_level_per_eV_per_atom_of_its_element": {"Sc 3d": 1.09, "Hf 5d": 0.98, "Zr 4d": 0.83, "Ge 4s": 0.006, "Ge 4p": 0.1}}, "structure": {"cell": {"a": 7.174, "c": 3.773}, "sites": [["Sc", "1a", 0, 0, 0], ["Hf", "1c", 0.5, 0.5, 0], ["Zr", "4k", 0.1722, 0.3352, 0.5], ["Ge", "4j", 0.1303, 0.6317, 0]], "relaxed_in": "r²SCAN", "starting_structure": "a calculated one, made by putting other elements into a structure from the Materials Project or the Crystallography Open Database and relaxing it with the learned potential PET-OMat"}, "ground_state": {"method": "r²SCAN", "program": "our DFT code", "energy_above_hull_meV_per_atom": 18, "magnetic_order": "ferromagnetic"}, "notes_on_the_results": {"notes": ["Within 1.5 eV of the Fermi level the density of states, per eV and atom and averaged over about 0.1 eV, is highest (0.99) at −0.85 eV. It stays above half of that from −1.43 to +0.47 eV. Within 1.5 eV of the Fermi level it is lowest (0.22) at +1.05 eV.", "The remaining notes are on the crystal's structure and ground state.", "DFT often gives a metal weak moments that the real one lacks, so this one's may not be real."]}, "run_times": {"this_property": ["Our DFT code, r²SCAN single point with density of states (10 atoms, 250 k-points, 1,377-point k-mesh for the density of states, spin-polarised): 55 s on 16 vCPUs (AMD EPYC)."]}}